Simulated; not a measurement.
{"formula": "Hf2Ir3Zn2", "space_group": "C2/m", "property": "Bader charges", "method": {"name": "r²SCAN, with Bader's analysis of the density", "program": "our DFT code", "known_error": "In our tests on over 100 crystals, our DFT code's and VASP's mean charges of an element differed by 0.01 e in the median, and by about 0.3 e at most, in perchlorates, where our DFT code's match a calculation with all the electrons."}, "notes": ["Sites are numbered by element in the order of the structure's list, and are given only where an element's atoms differ by 0.05 e or more.", "A Bader charge is not an oxidation state: in a salt it's usually smaller, and in an alloy it also counts how the atoms share the space.", "Our own script averages the atoms' charges, and gives any maximum of the density on a bond between two like atoms of a non-metal or metalloid to those atoms.", "Electrons between the atoms, as in an electride, count as an atom's unless the density has a maximum there.", "The values leave out spin–orbit coupling."], "values": {"mean_charges_e": {"Hf": 1.82, "Ir": -1.36, "Zn": 0.22}, "charges_of_unlike_sites_e": {"Ir1": -1.22, "Ir2": -1.44}, "mean_basin_volumes_Å3": {"Hf": 12.3, "Ir": 21.3, "Zn": 12.9}}, "structure": {"cell": {"a": 7.876, "b": 4.526, "c": 7.457, "beta": 120.78}, "sites": [["Hf", "4i", 0.2525, 0, 0.8341], ["Ir", "2a", 0, 0, 0], ["Ir", "4i", 0.4607, 0, 0.262], ["Zn", "4i", 0.198, 0, 0.4003]], "relaxed_in": "r²SCAN", "starting_structure": "a calculated one from the Alexandria database"}, "ground_state": {"method": "r²SCAN", "program": "our DFT code", "energy_above_hull_meV_per_atom": 87, "magnetic_order": "none"}, "run_times": {"this_property": ["Our DFT code, r²SCAN single point with Bader charges (7 atoms, 768 k-points): 73 s on 4 vCPUs (Intel Xeon)."]}}